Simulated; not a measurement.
{"formula": "RuPt2", "space_group": "Immm", "property": "relaxed structure and formation energy", "method": {"name": "r²SCAN", "program": "dft", "known_error": "On alloys and other crystals with few anions or none in our tests, it missed measured formation enthalpies by 0.05 eV per atom and volumes by 1.5% on average. Its competing phases and elements may have used any of our builds. Put on one zero, their energies agreed within 0.13 meV per atom in nine of ten, but about one magnetic run in fifty ended in another state."}, "notes": ["A learned potential took the relaxation's first steps, and DFT finished it. No distortion of lower symmetry was looked for, except any that an order of spins or orbitals brings, so the crystal may be unstable against one.", "The values with spin–orbit coupling rest on a further run, with no atom moved and the spins started along c. All the others leave it out.", "The hull is built from a list of measured and predicted phases of these elements, in the same method. Most of those were relaxed by a learned potential and then loosely by DFT, which in a few left the potential's cell as it was.", "In our tests the cohesive energies of 22 transition metals missed by 0.4 eV per atom on average, and a compound carries its elements' errors in proportion.", "The states at the Fermi level are averaged over about 0.1 eV.", "The formation energy is relative to hcp Ru and fcc Pt.", "The magnetic orders were compared without spin–orbit coupling, which is strong on Ru, and can change which is lowest.", "r²SCAN can give a metal moments that are too large, or that the real one lacks, and can choose the wrong order."], "values": {"formation_energy_eV_per_atom": 0.022, "energy_above_hull_meV_per_atom": 46, "cohesive_energy_eV_per_atom": 5.86, "band_gap_eV": 0.0, "states_at_fermi_level_per_eV_per_atom": 1.24, "unenhanced_sommerfeld_coefficient_mJ_per_K2_per_mol_of_atoms": 2.92, "density_g_per_cm3": 18.41, "volume_Å3_per_atom": 14.77, "magnetic_order": "ferromagnetic", "kind_of_order_is_decided_in_this_method": true, "net_moment_μB_per_formula_unit": 1.44, "formation_energy_with_spin_orbit_eV_per_atom": 0.022, "band_gap_with_spin_orbit_eV": 0.0, "states_at_fermi_level_with_spin_orbit_per_eV_per_atom": 1.2, "dimensions_of_bonding": 3, "is_polar": false, "nearest_neighbours_Å": {"Pt–Pt": 2.71, "Ru–Pt": 2.74}, "neighbours": {"Ru": "10 Pt (8 at 2.74 and 2 at 2.78 Å) and 2 Ru at 2.75 Å [cuboctahedron]", "Pt": "7 Pt (1 at 2.71, 2 at 2.75 and 4 at 2.78 Å) and 5 Ru (4 at 2.74 and 1 at 2.78 Å) [cuboctahedron]"}, "lowest_mixture_of_other_formulas": [{"formula": "RuPt", "space_group": "P4/nmm", "share_of_atoms": 0.667, "formation_energy_eV_per_atom": -0.037, "structure_is_from": "Alexandria"}, {"formula": "Pt", "share_of_atoms": 0.333}], "energy_above_that_mixture_meV_per_atom": 46}, "structure": {"cell": {"a": 2.745, "b": 3.907, "c": 8.263}, "sites": [["Ru", "2a", 0, 0, 0], ["Pt", "4i", 0, 0, 0.3362]], "relaxed_in": "r²SCAN", "before_relaxation": {"source": "a calculated one, made by putting other elements into a structure from the Materials Project or the Crystallography Open Database and relaxing it with the learned potential PET-OMat", "space_group": "Immm", "cell": {"a": 2.782, "b": 3.892, "c": 8.278}, "sites": [["Ru", "2a", 0, 0, 0], ["Pt", "4i", 0, 0, 0.3364]]}}, "notes_on_the_results": {"notes": ["Another structure of this formula, one from Alexandria in space group I4/mmm, lies 18 meV per atom below the crystal. That structure has a formation energy of 0.004 eV per atom and 14.7 Å³ per atom, and is listed with 3 atoms in its primitive cell. On its own mesh of k-points, that structure's gap is zero in r²SCAN."]}, "run_times": {"relaxation_and_ground_state": ["The learned potential PET-MAD, first guess at the structure, which DFT may not use (3 atoms): 8 s on 4 vCPUs (Intel Xeon).", "r²SCAN single point, 11 runs: from 4 s (3 atoms, 648 k-points, light settings) to 87 s (12 atoms, 256 k-points, spin-polarised, light settings) on 4 vCPUs, summing to 2.7 min.", "r²SCAN single point, 3 runs (12 atoms, spin-polarised): from 10 s (240 k-points, light settings) to 62 s (1,152 k-points) on 16 vCPUs (AMD EPYC), summing to 82 s.", "r²SCAN single point, 2 runs (spin-polarised): 3 s (12 atoms, 256 k-points, light settings) and 4 s (6 atoms, 2,304 k-points) on one H100 GPU.", "r²SCAN relaxation (3 atoms, 960 k-points, spin-polarised, 6 steps): 12 s on 4 vCPUs (AMD EPYC).", "r²SCAN relaxation, 2 runs (spin-polarised): 4 s (3 atoms, 4,608 k-points, 5 steps) and 5 s (6 atoms, 2,304 k-points, 4 steps) on one H100 GPU.", "r²SCAN relaxation, 2 runs (spin-polarised): 11 s (6 atoms, 432 k-points, 5 steps) and 50 s (12 atoms, 1,152 k-points, 6 steps) on 16 vCPUs (AMD EPYC).", "r²SCAN single point with band energies (3 atoms, 4,608 k-points, bands at 711 k-points, spin-polarised): 34 s on 4 vCPUs (AMD EPYC).", "r²SCAN single point with density of states (3 atoms, 3,087 k-points, spin-polarised): 18 s on 4 vCPUs (AMD EPYC 9R45).", "r²SCAN+SOC single point with density of states (3 atoms, 3,087 k-points): 19 s on one H100 GPU.", "Together these used 54 vCPU-minutes and 35 s of an H100."]}}